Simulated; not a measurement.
{"formula": "RaBiBS4", "space_group": "C2/m", "property": "electric field gradients and quadrupole couplings", "method": {"name": "r²SCAN+rVV10", "program": "dft", "known_error": "In our tests on 74 crystals, 83 quadrupole couplings of various elements lay typically 10% from the measured ones, and within 25% four times in five, though small ones can be far off."}, "notes": ["The gradients are for atoms at rest. Vzz is the tensor's principal value of largest size. A coupling is the size of eQVzz/h, for the isotope's tabulated quadrupole moment Q (Stone, IAEA, INDC(NDS)-0833, 2021, and for Bi arXiv:2503.19488). A site's number counts its element's sites in the structure's order. The gradients are calculated with harder PAW data than usual, which can change the gradients at elements other than Bi by about a tenth.", "Spin–orbit coupling is left out, which can move the gradients at and beside Bi. In our tests it moved some heavy elements' by next to nothing, and Bi's in Bi₂Se₃ by over half.", "The remaining notes are on the crystal's structure and ground state.", "Nearly all the compounds of Ra from which the hull is built are copies of like elements' compounds, so a missing competing phase is likelier than usual.", "Without spin–orbit coupling, the gap in r²SCAN+rVV10 of a compound of Pb, Bi or Po can be far wider than the real one, as it is in PbTe and Bi₂Te₃.", "With spin–orbit coupling a gap in r²SCAN+rVV10 is usually too narrow, so it needn't be nearer the real one than the gap without."], "caution": "Some of these results are doubtful; see the notes after them.", "structure": {"cell": {"a": 15.246, "b": 6.275, "c": 7.679, "beta": 101}, "sites": [["Ra", "4i", 0.1821, 0, 0.194], ["Bi", "4i", 0.4561, 0, 0.2431], ["B", "4i", 0.1016, 0, 0.6529], ["S", "4i", 0.0334, 0, 0.8185], ["S", "4i", 0.346, 0, 0.9548], ["S", "8j", 0.1362, 0.2489, 0.5685]], "relaxed_in": "r²SCAN+rVV10", "starting_structure": "a guess, made by putting other elements into another crystal's structure, with its cell estimated from like compounds, by learned potentials and a fit to DFT's volumes"}, "values": {"sites": {"Ra": {"Vzz_1e21_V_per_m2": 6.2, "asymmetry": 0.03}, "Bi": {"Vzz_1e21_V_per_m2": -50.8, "asymmetry": 0.49, "Vzz_axis": "at 16° to its shortest bond (to S)", "isotope": "209Bi", "quadrupole_coupling_size_MHz": 518, "highest_NQR_line_MHz": 84.6}, "B": {"Vzz_1e21_V_per_m2": 2.8, "asymmetry": 0.07, "isotope": "11B", "quadrupole_coupling_size_MHz": 2.75, "highest_NQR_line_MHz": 1.38}, "S1": {"Vzz_1e21_V_per_m2": 5.55, "asymmetry": 0.38, "isotope": "33S", "quadrupole_coupling_size_MHz": 9.31, "highest_NQR_line_MHz": 4.77}, "S2": {"Vzz_1e21_V_per_m2": 12.5, "asymmetry": 0.29, "isotope": "33S", "quadrupole_coupling_size_MHz": 21.0, "highest_NQR_line_MHz": 10.6}, "S3": {"Vzz_1e21_V_per_m2": 6.35, "asymmetry": 0.84, "isotope": "33S", "quadrupole_coupling_size_MHz": 10.7, "highest_NQR_line_MHz": 5.92}}}, "ground_state": {"method": "r²SCAN+rVV10", "program": "dft", "energy_above_hull_meV_per_atom": 0, "magnetic_order": "none"}, "notes_on_the_results": {"notes": ["By Löwdin's projections, Bi's p orbital along the axis of Vzz holds 0.82 electrons, and the two across it 0.69 each on average. These counts move charge from anions to cations, so they compare only between sites with like neighbours, and to about 0.03 electron. In our tests an imbalance of under 0.2 electron followed the gradient poorly.", "Where the asymmetry is near 1, Vzz's sign and axis say little."]}, "run_times": {"this_property": ["r²SCAN+rVV10 single point with electric field gradients (14 atoms, 96 k-points, 800 eV cutoff): 28 s on 16 vCPUs (Intel Xeon).", "r²SCAN+rVV10 single point (14 atoms, 96 k-points): 19 s on 16 vCPUs (Intel Xeon).", "Together these used 13 vCPU-minutes."]}}